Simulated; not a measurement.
{"formula": "FeCo2CuN", "space_group": "P4/mmm", "property": "Bader charges", "method": {"name": "r²SCAN, with Bader's analysis of the density", "program": "our DFT code", "known_error": "In our tests on over 100 crystals, our DFT code's and VASP's mean charges of an element differed by 0.01 e in the median, and by about 0.3 e at most, in perchlorates, where our DFT code's match a calculation with all the electrons."}, "notes": ["A Bader charge is not an oxidation state: in a salt it's usually smaller, and in an alloy it also counts how the atoms share the space.", "Our own script averages the atoms' charges, and gives any maximum of the density on a bond between two like atoms of a non-metal or metalloid to those atoms.", "Electrons between the atoms, as in an electride, count as an atom's unless the density has a maximum there.", "The remaining notes are on the crystal's structure and ground state.", "r²SCAN can give a metal moments that are too large, or that the real one lacks, and can choose the wrong order.", "r²SCAN puts the magnetic metals Cr, Fe and Co too low in energy beside many of their compounds, so this crystal's energy above the hull may be too high."], "structure": {"cell": {"a": 3.715, "c": 3.795}, "sites": [["Fe", "1a", 0, 0, 0], ["Co", "2e", 0, 0.5, 0.5], ["Cu", "1c", 0.5, 0.5, 0], ["N", "1b", 0, 0, 0.5]], "relaxed_in": "r²SCAN", "starting_structure": "a calculated one from the Alexandria database"}, "values": {"mean_charges_e": {"Fe": 0.74, "Co": 0.45, "Cu": -0.19, "N": -1.44}, "mean_basin_volumes_Å3": {"Fe": 10.2, "Co": 10.6, "Cu": 13.0, "N": 7.9}}, "ground_state": {"method": "r²SCAN", "program": "our DFT code", "energy_above_hull_meV_per_atom": 108, "magnetic_order": "ferromagnetic"}, "run_times": {"this_property": ["Our DFT code, r²SCAN single point with Bader charges (5 atoms, 1,694 k-points, spin-polarised): 66 s on 4 vCPUs (AMD EPYC)."]}}